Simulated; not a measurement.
{"formula": "La2O3", "space_group": "P-3m1", "property": "point defect", "of": {"defect": "interstitial O"}, "method": {"name": "r²SCAN supercell at one k-point, searched from several starting structures in PBEsol, relaxed in VASP, given its energies by single points in our DFT code, corrected for its size, and set against HSE06's band edges, with VASP's changes of energy in a larger supercell of 120 atoms", "program": "VASP 6.6.1 for the supercells' structures, with our DFT code for their energies, our DFT code for the band edges and the permittivity, and pydefect 0.10.1 for the correction", "known_error": "This sort of defect wasn't checked systematically, but donors' levels deeper than 0.1 eV were 0.4 eV from measured ones on average, and anion vacancies' 0.6 eV; formation energies were 0.5 eV off for Schottky and Frenkel pairs, nearly all in halides, and a like calculation of neutral oxygen vacancies was 0.8 eV off; those tests had no larger supercell. All those tests but the oxygen vacancies' had VASP's energies for the supercells, and not our DFT code's. The cells weren't relaxed again in our DFT code, which would usually change the energies only slightly."}, "notes": ["Charges from +2 to −2 were calculated, in a supercell of 60 atoms whose images lie 10.0 Å apart. There, at one mean-value k-point, away from Γ, VASP relaxed 22 defect structures with PBEsol, and then, with r²SCAN, the best at each charge that the defect held. A relaxation stops, often at its first step in the second functional, once it is predicted to gain under 4 meV more in the first or 8 meV in the second, and that gain is counted. One that runs out of steps may have up to 50 meV left. The size correction (after Kumagai and Oba) uses a static permittivity of 26 to 27 by axis.", "The remaining notes are on the crystal's structure and ground state.", "The gap in r²SCAN is typically 20 to 30% too narrow, by our tests."], "caution": "Some of these results are doubtful; see the notes after them.", "values": {"host_band_gap_eV": 5.29, "stable_charges": null, "transition_levels": [{"charges": "+2/0", "above_valence_band_eV": null, "below_conduction_band_eV": null}, {"charges": "0/-2", "above_valence_band_eV": 2.1, "below_conduction_band_eV": 3.19}], "formation_energy_with_fermi_level_at_valence_band_top_eV": {"+2": 0.6, "0": 1.5, "-1": 4.03, "-2": 5.7}, "formation_energy_with_fermi_level_in_mid_gap_eV": 0.41, "growth_for_these_energies": {"favours_the_defect": "most", "chemical_potentials_from_elements_at_0_K_eV": {"O": -1.1}, "in_equilibrium_with": ["O₂ gas at 1000 K and 1 bar"]}, "opposite_growth": {"chemical_potentials_from_elements_at_0_K_eV": {"O": -6.14}, "in_equilibrium_with": ["elemental La"], "adds_to_formation_energy_eV": 5.04}}, "structure": {"cell": {"a": 3.935, "c": 6.126}, "sites": [["La", "2d", "1/3", "2/3", 0.2461], ["O", "1a", 0, 0, 0], ["O", "2d", "1/3", "2/3", 0.6461]], "relaxed_in": "r²SCAN", "starting_structure": "a calculated one from the Materials Project"}, "ground_state": {"method": "r²SCAN", "program": "our DFT code", "energy_above_hull_meV_per_atom": 0, "magnetic_order": "none"}, "notes_on_the_results": {"notes": ["Aligned by the mean electrostatic potential, HSE06's valence-band top lies 0.69 eV below r²SCAN's, and its conduction-band bottom 0.36 eV above r²SCAN's, whose gap is 4.24 eV with the supercell's settings. Unless it is said below, a deep level stays put while those edges move, so its depth changes by that edge's shift.", "The formation energies and levels are from single points in our DFT code with r²SCAN, at the same k-point, on the structures that VASP relaxed: the perfect cell's and the defect's at charges of +2, +1, 0, −1 and −2. The elements' energies are our DFT code's too, as the chemical potentials are. The structures, the spins, the orbitals that decide which states count, the changes in the larger supercell and the relaxation that follows a capture are VASP's. So are r²SCAN's own gap and band edges above, and the energy by which the perfect crystal traps a carrier, which therefore compares only roughly with the energies here.", "With r²SCAN, VASP also relaxed the states that are stable or nearly so in a larger supercell, of 120 atoms whose images lie 13.6 Å apart, and corrected them likewise. That changed their energies by +0.07 eV at +2, +0.01 eV at +1, −0.03 eV at 0, −0.02 eV at −1 and −0.05 eV at −2. The results include those changes, while the structures, the relaxation that follows a capture and any other state's energy are the first cell's. Counting from the valence-band top, the first cell alone gave (+2/0) at 0.50 eV; (0/−2) at 2.11 eV. Not all of that is settled.", "The level (0/−2) takes more than one electron at once (negative U), and there the charge −1 lies 0.43 eV higher.", "At a charge of −2, it has 6 La at 2.58 Å and 8 O at 2.65 to 3.05 Å. At a charge of 0, it has 1 O at 1.48 Å, and one O atom has moved 0.7 Å away from it. At a charge of +2, it has 2 O at 1.48 Å.", "From its element at 0 K, whatever else that would form, it costs 1.10 eV less.", "At a charge of 0 the defect can capture an electron from the conduction-band bottom, which frees 2.75 eV. Its luminescence isn't settled, since with the atoms held the charge of −1 didn't stay on the defect, so these numbers are only for information. The atoms then rearrange, by 18.5 amu^½ Å in mass-weighted distance, and give 2.80 eV to phonons, which is more than that, so it gives off no light. Of that relaxation, 0.20 eV is the correction for the cell's size, mostly for the ions' polarisation beyond it. The motion and its forces are only those within the cell. An atom moves by 1.5 Å or more, so that distance is too long if a like site lies nearer. By the forces that set off that motion, the phonons' mean energy is 6 meV, and so the Huang–Rhys factor is 454. The two states' parabolas cross 0.00 eV up, which is the classical barrier to capture without light. Any error in HSE06's gap passes into these energies. This capture is at the level (0/−1), 2.53 eV above the valence-band top and 2.75 eV below the conduction-band bottom. That isn't among the levels above, since the state at a charge of −1 seems to miss being stable by 0.43 eV (which isn't settled) where it comes nearest. In that state, with one unpaired electron and 62% of the atoms' spin on one O, it has 6 O at 2.49 to 2.62 Å and 6 La at 2.64 to 2.69 Å.", "Much of the conduction-band bottom lies on La, whose 4f levels r²SCAN misplaces, so the defect's levels are less sure than usual.", "This method gives each carrier all of its band edge's move from r²SCAN to HSE06, or none of it, though a carrier may really take a part. Carriers in a wide orbital are given all of it, which raises the calculated state by 0.7 eV at a charge of +1, and may be too much. So the energy at a charge of +1 turns on that, and isn't settled. That leaves the list of stable charges and the level (+2/0) unsettled.", "These numbers aren't settled, and are only for information. The charges that came out stable are +2, 0 and −2. With the Fermi level at the valence-band top, the formation energy came out at 1.51 eV at a charge of +1. Counted from the valence-band top, the runs put the level (+2/0) at 0.45 eV.", "O₂ is taken as no richer than at 1000 K and 1 bar, and all else is at 0 K. With the Fermi level less than 2.44 eV below the conduction-band bottom its energy is below zero, so it would form until it had pushed the Fermi level back.", "By this method, the last hole at a charge of +2 is bound hardly more deeply, if at all, than one that traps itself in the perfect crystal, which gains 0.50 eV with its self-interaction avoided. So it may belong or pass to the host, and that charge may not be stable. Each charge's spin was chosen in PBEsol, at a k-point that splits degenerate levels, so a higher one may be the true one. Only its likeliest places were calculated, so a lower one may have been missed. Only the nearest neighbours are listed, so longer bonds may be left out. HSE06 often makes so wide a gap too narrow, by a few tenths of an eV or, in the widest, by over 2 eV, so levels may lie further from one edge or both than is given, and one just inside the true gap may be missed. The edges' error also passes into the formation energies of charged states, and of those with a shallow or localised carrier."]}, "run_times": {"this_property": ["Our DFT code, r²SCAN single point, 7 runs: from 5 s (5 atoms, 144 k-points) to 1.9 min (61 atoms, 1 k-point, spin-polarised, charged cell) on 4 vCPUs, summing to 7.3 min.", "Our DFT code, HSE06 single point with band energies (5 atoms, 75 k-points, bands at 7 k-points): 27 s on 16 vCPUs (AMD EPYC).", "Our DFT code, r²SCAN single point with band energies (5 atoms, 288 k-points, bands at 4 k-points): 5 s on 4 vCPUs (AMD EPYC).", "Our DFT code, r²SCAN DFPT Γ-point phonons, permittivity and Born charges with their ground state (5 atoms, 144 k-points, further k-points of its own for the field's response): 17 s on 4 vCPUs (AMD EPYC).", "pydefect, finite-size charge corrections, 25 runs: 2 to 3 s each on 4 vCPUs, summing to 51 s.", "Its runs, timed or not, include those on the perfect crystal, and any on an element, but not those behind its hull of competing phases."]}}